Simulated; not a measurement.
{"subject": "Diffusion of one Pd adatom on one layer of pseudomorphic Pd on Mo(110)", "series": ["Adatoms on one layer of pseudomorphic Pd on Mo(110), in which the adatom changes", "Pd adatoms on Mo(110), with a pseudomorphic cap beneath them, in which the cap changes"], "substrate": "The cell has Mo₄₈Pd₁₆ and one adatom, in 10.89 × 10.89 Å at 109°, and is 22.2 Å high. It was cut from the bcc crystal (a = 3.143 Å in r²SCAN+rVV10), with close-packed rows along x, and its lowest 32 atoms are held. The added element's arrangement is a chosen model, begun on the sites that continue the metal's own stacking, and wasn't compared with others, such as mixed, clustered or misfitted ones. The clean slab was relaxed in each semilocal method, also from one random shake, after which it distorted by up to 0.52 Å in r²SCAN+rVV10 (which lowers the cell by 1.13 eV). Each method keeps its own lowest structure, and the others' began from r²SCAN+rVV10's. No other reconstruction was tried, whatever the real face does.", "method": {"r²SCAN+rVV10": "Plane-wave PAW in the DFT code, with a cutoff of 450 eV (the middle of a smooth one), 3 × 3 k-points centred on Γ, Gaussian smearing of 0.15 eV extrapolated to zero, and a dipole correction. Sites and saddles were run without spin, unless a test of each found a lower magnetic state. Each site and saddle is converged to 0.03 eV/Å on DFT's own forces, and each saddle's DFT curvature along its path is negative or nearly zero, unless a doubt says otherwise. Forces had an SCF tolerance of 1e-6 eV an atom, which is looser than the default. Each energy had the default, and the program's search for lower electronic states.", "PBEsol": "Converged in the same way at its own lattice constant (-0.4%), with a cutoff of 420 eV. Its points began at r²SCAN+rVV10's, and it had no search of its own for other sites or paths.", "RPBE": "Converged in the same way at its own lattice constant (+1.0%), with a cutoff of 420 eV. Its points began at r²SCAN+rVV10's, and it had no search of its own for other sites or paths.", "search": "The learned potential PET-MAD-S v1.6.0, corrected to this case's 12 r²SCAN+rVV10 points, proposed the structures. From 9 unlike places it found 1 site and traced 2 paths between sites, and 2 exchanges with one surface atom, of which DFT followed the lowest if it came within about 0.6 eV of the hops. Every energy here is DFT's, but which sites a saddle joins, and the stability of each point in other directions, rest on that corrected potential. An exchange that DFT didn't follow can still end far below the adatom's lowest site.", "left_out": "The energies have no zero-point or thermal part, and no spin–orbit coupling. The cell is neutral, and the surface has no defects but those named."}, "known_errors": ["No measurement on a strained, capped, alloyed or partly covered metal was compared. Against 87 measured barriers on flat faces, mostly of metals, r²SCAN+rVV10's median error is 26% (0.08 eV), more often too high than too low, which misses our mark of 20%. Between cases that share an adatom or a substrate and differ by over 0.1 eV, it has the right order in 169 of 186 pairs, with a mean error of 47% of the mean difference. The measurements have errors too, and those of different laboratories sometimes differ severalfold. On the 67 that all three have, the median errors are 25% in r²SCAN+rVV10, 26% in PBEsol and 19% in RPBE.", "Against 26 measured adsorption energies of metal atoms, nearly all on metals, r²SCAN+rVV10's median error is 26% (0.53 eV; always guessing the measured median gives 15%), and it binds too strongly in 21. That misses our mark of 10%.", "A harder search from other starts, begun on another potential, was made for 24 random cases of this sort. It changed none of 31 barriers by over 0.03 eV, and 2 more had a value in only one of the searches. Rearranged structures are only met by chance, and it met one over 0.1 eV below the usual search's lowest in 1 of those cases. In one its lowest site was 1.6 eV (20%) higher.", "In 15 random cases on flat metals, two more layers with a finer k-mesh and more vacuum changed barriers by a mean of 0.01 eV (2% of their mean size) and at most 0.03 eV, and adsorption energies by a mean of 0.04 eV (1% or less of their mean size) and at most 0.14 eV. In 1 case the larger cell gave no barrier. In one more the two cells' lowest sites were unlike structures, 2.8 eV apart.", "In 11 random cases on flat metals, a wider cell changed barriers by a mean of 0.01 eV (3% of their mean size) and at most 0.07 eV, and adsorption energies by a mean of 0.04 eV (1% of their mean size) and at most 0.11 eV. In one more the two cells' lowest sites were unlike structures, 1.1 eV apart."], "meanings": "An adsorption energy is from the clean slab and the free atom, and is negative where the atom binds. A barrier for hopping is the highest saddle on the lowest route that was found from the adatom's lowest site to a copy of it, less that site's energy. A structure counts as rearranged, and not as a site, if an atom of the slab has left its place, or if the adatom lies over 2 Å below where it would touch the slab from above (by covalent radii).", "energies_eV": {"barrier for hopping, in the easiest direction": {"r²SCAN+rVV10": 0.345, "PBEsol": 0.364, "RPBE": 0.264}, "adsorption energy": {"r²SCAN+rVV10": -3.364, "PBEsol": -3.362, "RPBE": -2.302}}, "agreement_between_methods": ["The barrier for hopping spans 0.100 eV among these 3 methods, or 31% of their mean size.", "The adsorption energy spans 1.062 eV among these 3 methods, or 35% of their mean size.", "They agree on the sign of each energy that more than one of them gives."], "rates_per_second": {"about": "At 25, 100, 250 and 400 °C, for crossing one copy of that saddle from the site that its barrier counts from, by transition-state theory with no tunnelling or recrossing. Every method takes r²SCAN+rVV10's prefactors, which treat the adatom alone, on a held slab, as a quantum harmonic oscillator. The prefactors haven't been checked against measurements, and an error of 0.1 eV in a barrier changes a rate 49-fold at 25 °C and 5.6-fold at 400 °C.", "hopping, in the easiest direction": {"prefactor": "1.9e12, 1.9e12, 1.9e12, 1.9e12 (from vibrations of 1.8, 3.0 and 4.5 THz at the site, and 2.6 and 4.8 THz across the saddle)", "r²SCAN+rVV10": "2.8e6, 4.2e7, 9.1e8, 5.0e9", "PBEsol": "1.4e6, 2.3e7, 6.0e8, 3.6e9", "RPBE": "6.6e7, 5.2e8, 5.5e9, 2.0e10", "fastest_over_slowest": "49, 22, 9.2, 5.6"}}, "routes_in_r²SCAN+rVV10": {"barrier for hopping, in the easiest direction": "Routes of this height span the whole plane. On the corrected potential one of them has 1 move, of 2.7 Å, and advances by (-0.9, 2.6) Å."}, "sites_and_saddles_in_r²SCAN+rVV10": {"lowest site": {"place": "a long bridge (the lattice's own site)", "nearest_neighbours_A": "2 Pd at 2.59, 1 Pd at 2.77, 1 Pd at 2.83", "height_over_the_clean_slab's_outermost_atom_A": 1.88, "most_displaced_atom_of_the_slab": "Pd, by 0.16 Å", "adatom's_Bader_charge_e": -0.13, "adatom's_Hirshfeld_moment_muB": 0.0, "change_in_the_work_function_eV": -0.05, "atoms_around_the_adatom_A": "Pd 0.00 0.00 0.00; Pd -0.96 -1.43 -1.93; Pd 1.03 1.38 -1.93; Pd -1.70 1.20 -1.83; Pd 1.74 -1.23 -1.86; Mo -0.38 0.27 -3.98"}, "saddle of the hop": {"energy_over_the_lowest_site_eV": 0.345, "place": "a short bridge", "nearest_neighbours_A": "1 Pd at 2.54, 1 Pd at 2.55", "height_over_the_clean_slab's_outermost_atom_A": 2.06, "most_displaced_atom_of_the_slab": "Pd, by 0.17 Å", "adatom's_Bader_charge_e": -0.12, "adatom's_Hirshfeld_moment_muB": 0.0, "change_in_the_work_function_eV": -0.06, "adatom's_rough_share_of_the_motion_along_the_path": 0.96, "atoms_around_the_adatom_A": "Pd 0.00 0.00 0.00; Pd -0.46 1.29 -2.15; Pd 0.58 -1.29 -2.12; Pd -2.09 -1.26 -2.00; Pd 2.24 1.15 -2.00; Pd -3.16 1.22 -2.06; Pd 3.30 -1.34 -2.04"}}, "clean_surface": {"work_function_eV": {"r²SCAN+rVV10": 4.49, "PBEsol": 4.59, "RPBE": 4.27}, "top_layer's_d_band_centre_from_the_Fermi_level_eV": {"r²SCAN+rVV10": {"Pd": -2.57}}}, "free_atom": {"moment_muB": {"r²SCAN+rVV10": 0.0, "PBEsol": 0.0, "RPBE": 0.0}}, "run_times": ["r²SCAN+rVV10 relaxation of a bulk metal in the DFT code (1 atoms): 9 s on 8 vCPUs (AMD EPYC).", "r²SCAN+rVV10 relaxation of a clean slab (64 atoms): 426 s on 16 vCPUs (AMD EPYC).", "search for sites and paths on the learned potential PET-MAD-S v1.6.0 (65 atoms): 243 s on 8 vCPUs (AMD EPYC).", "r²SCAN+rVV10 single points that steer the search in the DFT code, 4 runs (65 atoms): 124 to 359 s each on 16 vCPUs (AMD EPYC 9755, Intel Xeon, Intel Xeon 6975P-C).", "search for sites and paths on the learned potential PET-MAD-S v1.6.0, corrected to the DFT points so far, 2 runs (65 atoms): 280 to 321 s each on 8 vCPUs (AMD EPYC).", "r²SCAN+rVV10 points that settle a minimum, and its search for lower states, in the DFT code (65 atoms): 1,068 s on 16 vCPUs (AMD EPYC 9755).", "r²SCAN+rVV10 points that settle a saddle, and its search for lower states, in the DFT code (65 atoms): 507 s on 16 vCPUs (AMD EPYC).", "r²SCAN+rVV10 single point of a clean slab, with the search for lower states, in the DFT code (64 atoms): 349 s on 16 vCPUs (AMD EPYC).", "r²SCAN+rVV10 states of a free atom in the DFT code (1 atoms): 108 s on 8 vCPUs (AMD EPYC).", "r²SCAN+rVV10 single points for the adatom's vibrations in the DFT code, 2 runs (65 atoms): 199 s each on 16 vCPUs (AMD EPYC, Intel Xeon).", "PBEsol relaxation of a bulk metal in the DFT code (1 atoms): 7 s on 8 vCPUs (AMD EPYC).", "PBEsol relaxation of a clean slab, 2 runs (64 atoms): 30 to 202 s each on 16 vCPUs (AMD EPYC).", "PBEsol single point of a clean slab, with the search for lower states, in the DFT code (64 atoms): 196 s on 16 vCPUs (AMD EPYC).", "PBEsol states of a free atom in the DFT code (1 atoms): 14 s on 8 vCPUs (AMD EPYC).", "PBEsol points that settle a minimum, and its search for lower states, in the DFT code (65 atoms): 388 s on 16 vCPUs (Intel Xeon 6975P-C).", "PBEsol points that settle a saddle, and its search for lower states, in the DFT code (65 atoms): 223 s on 16 vCPUs (AMD EPYC).", "RPBE relaxation of a bulk metal in the DFT code (1 atoms): 7 s on 8 vCPUs (AMD EPYC).", "RPBE relaxation of a clean slab, 2 runs (64 atoms): 27 to 210 s each on 16 vCPUs (AMD EPYC).", "RPBE single point of a clean slab, with the search for lower states, in the DFT code (64 atoms): 279 s on 16 vCPUs (AMD EPYC).", "RPBE states of a free atom in the DFT code (1 atoms): 18 s on 8 vCPUs (AMD EPYC).", "RPBE points that settle a minimum, and its search for lower states, in the DFT code (65 atoms): 801 s on 16 vCPUs (Intel Xeon).", "RPBE points that settle a saddle, and its search for lower states, in the DFT code (65 atoms): 657 s on 16 vCPUs (Intel Xeon)."]}